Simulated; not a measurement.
{"formula": "Sr2GaSbO6", "space_group": "Fm-3m", "property": "lattice thermal conductivity", "of": {"temperature_K": 300}, "method": {"name": "harmonic phonons by finite displacements in r²SCAN", "program": "Our DFT code for the forces and phonopy 4.13 for the interpolation, with our own scripts for the force constants and sums", "known_error": "In our tests of r²SCAN, 11 of 136 crystals with a measured structure had an imaginary mode, and in 7 crystals whose lowest mode was at 20i to 73i cm⁻¹, VASP's lay within 9 cm⁻¹ of it."}, "notes": ["The values leave out spin–orbit coupling.", "The remaining notes are on the crystal's structure and ground state.", "A real form can lie above another if it is made at high pressure or temperature. DFT can also misrank two forms, as r²SCAN puts rutile above anatase, and hcp Co above bcc.", "The gap in r²SCAN is typically 20 to 30% too narrow, by our tests."], "caution": "Some of these results are doubtful; see the notes after them.", "structure": {"cell": {"a": 7.875}, "sites": [["Sr", "8c", 0.25, 0.25, 0.25], ["Ga", "4a", 0, 0, 0], ["Sb", "4b", 0.5, 0.5, 0.5], ["O", "24e", 0.2501, 0, 0]], "relaxed_in": "r²SCAN", "starting_structure": "a calculated one from the Materials Project"}, "values": {"conductivity_W_per_m_K": null}, "ground_state": {"method": "r²SCAN", "program": "our DFT code", "energy_above_hull_meV_per_atom": 6, "magnetic_order": "none"}, "notes_on_the_results": {"notes": ["No conductivity was calculated, since the Boltzmann equation needs every phonon to be real.", "There are imaginary modes at 3 of the 6 wavevectors that were calculated. The lowest calculated mode is 121i cm⁻¹ at Γ. It has 100% of its kinetic energy on O. O moves furthest. So the crystal would distort at 0 K, unless zero-point motion prevents it. Heat can make such a structure stable, which harmonic phonons can't show.", "The remaining notes are on the crystal's structure and ground state.", "The crystal lies 6 meV per atom above another structure of this formula, one from the Materials Project in space group I4/m."]}, "run_times": {"this_property": ["Our DFT code, r²SCAN single point, 5 runs (10 atoms, 256 k-points): 10 to 36 s each on 4 vCPUs (AMD EPYC), summing to 2.6 min.", "Our DFT code, r²SCAN single point, 20 runs: from 14 s (20 atoms, 128 k-points) to 47 s (40 atoms, 64 k-points) on 16 vCPUs (AMD EPYC), summing to 10 min.", "Our DFT code, r²SCAN DFPT permittivity and Born charges with their ground state (10 atoms, 5×5×5 k-mesh, further k-points of its own for the field's response): 34 s on 4 vCPUs (AMD EPYC).", "phonopy, phonon spectrum and thermal properties from given force constants (10 atoms): 3 s on 4 vCPUs (AMD EPYC).", "phonopy, phonon density of states from given force constants (10 atoms): 3 s on 4 vCPUs (AMD EPYC).", "Together these used 2.9 vCPU-hours."]}}